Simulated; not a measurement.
{"material": "amorphous SiO₂/largely crystalline HfO₂ with an oxide layer of 50% B and 50% V", "family": "dipole layers between amorphous silica and largely crystalline hafnia", "design": {"dopant": "B", "codopant": "V", "share": 50}, "added_cations_1e14_per_cm2": {"B": 3.63, "V": 3.63}, "method": "Learned potentials made this structure. NEP89 quenched the two films, and PET-MAD relaxed them, and then, with every mass set to 25 u, melted the middle of the stack at 5000 K, held it at 3200 K for 4.5 ps, cooled it to 1400 K in 9 ps and then to 100 K, and relaxed it. r²SCAN at 500 eV (PAW, Γ point, dipole correction) then relaxed it for up to 12 steps, towards 0.12 eV/Å. Atoms tagged 0 stayed where the potentials put them, and those tagged 2 moved as one body. The undoped stacks' and crystalline oxides' values were calculated beforehand in the DFT code, with the same PAW files. A threshold shift is the vacuum step of a blank, which is the same stack with a layer of HfO₂, less this stack's.", "check_against_measurements": "This method missed its check: for six elements, differences between mean shifts were 0.32 V off, where 0.25 was allowed and predicting no change gives 0.44. That supports a large change's direction, and not its size. The other quantities are unchecked. No measured shift was compared for B. No measured shift was compared for V.", "limits": "There is no silicon channel, gate metal or fixed charge, and the layer was put at the interface by hand. The potentials have no explicit long-range electrostatics. PET-MAD's energies favour large dipoles more than r²SCAN's do, so it probably exaggerates differences between layers. The slab's free faces can set its gap. The melt's height is fixed by an assumed volume for each oxide, which the added thickness mostly repeats.", "note": "This is one small glass. Its step scatters from glass to glass by 0.6 to 1.2 V, depending on the layer, so only the mean of many is a prediction. A state's shares are as the DFT code divides it among the atoms, and another division would give other shares.", "zero_of_the_shifts": "The blank only adds HfO₂ to HfO₂, which should shift nothing, yet its vacuum step lies 0.26 ± 0.05 V from that of the stack with no layer, for an unknown cause. So the zero of these shifts is unsure by about that much, and those from the blank were mostly more negative than the measured ones. This layer's mean shift is negative from the blank and positive from the stack with no layer, so the calculation doesn't show which way it moves a threshold.", "threshold_shift_of_all_cells_V": {"mean": -0.164, "standard_error": 0.074, "cells": 119, "mean_from_the_stack_with_no_layer": 0.111}, "r2SCAN": {"vacuum_step_hafnia_less_silica_eV": -1.007, "slab_gap_eV": 2.169, "highest_filled_state_shares": {"O": 0.95, "Si": 0.0, "Hf": 0.05, "V": 0.0, "B": 0.0}, "lowest_empty_state_shares": {"O": 0.26, "Si": 0.0, "Hf": 0.02, "V": 0.71, "B": 0.01}, "threshold_shift_V": -0.0, "largest_force_left_eV_per_angstrom": 2.18, "dopants": {"B": {"effective_coordination_number": 2.98, "oxygen_bond_angstrom": 1.382, "share_of_its_oxygens_on_Si": 0.08, "share_of_its_oxygens_on_Hf": 0.75}, "V": {"effective_coordination_number": 3.84, "oxygen_bond_angstrom": 1.711, "share_of_its_oxygens_on_Si": 0.2, "share_of_its_oxygens_on_Hf": 0.53}}, "Si_O_Si_bridges": 46, "oxygens_on_one_Si": 4, "O_O_bonds": 0}, "structure_from_the_learned_potentials": {"cell_angstrom": [10.5, 10.5, 29.0], "elements": "O Si O Si O O O O O O Si O Si O O O O Si O Si O O O Si O O Si O O O O Si Si Si O O Si O Si O O O O O O O Si Si Si O Si O Si Si O Si O O O O Si O Si Si O O O O O O Si O O Hf O O Hf Hf Hf Hf O Hf O O Hf O Hf Hf Hf Hf O Hf O O O Hf O O Hf Hf O O O O O O O O O O O Hf Hf O O O O O Hf O Hf Hf O Hf Hf O O O Hf O O O O O O O Hf O O O O O O O V B O O B O V O O O B O V O O O O O O B O O O V", "tags": "011100111010010010100100011001100000111000110001110100000111101111111011211212222112122221111221122112222122121211212221211211122221121111121211111111111111111111111111", "positions_angstrom": [[3.092, 1.121, 7.444], [0.779, 9.351, 12.627], [5.354, 5.811, 9.616], [5.827, 9.188, 10.654], [2.183, 6.984, 5.653], [3.866, 6.94, 7.694], [1.665, 2.335, 9.254], [10.461, 6.993, 10.359], [3.036, 1.058, 11.616], [9.058, 6.115, 8.362], [2.911, 10.164, 10.789], [5.565, 9.463, 7.286], [1.804, 0.98, 8.41], [0.462, 4.592, 9.512], [3.583, 2.873, 5.63], [0.832, 9.074, 6.292], [9.341, 1.499, 9.834], [8.568, 6.41, 6.852], [1.975, 10.281, 9.47], [7.041, 9.083, 7.848], [3.903, 4.361, 7.927], [10.368, 8.017, 12.666], [1.005, 6.893, 7.965], [4.42, 4.039, 6.413], [9.868, 6.897, 5.963], [5.452, 7.834, 11.416], [6.85, 1.273, 11.628], [9.535, 0.22, 5.284], [8.294, 2.97, 7.913], [0.242, 2.705, 11.531], [4.385, 9.789, 10.236], [8.001, 0.454, 5.816], [0.483, 0.132, 6.018], [3.167, 1.306, 5.839], [6.786, 10.088, 5.078], [8.024, 4.979, 6.229], [2.803, 5.426, 11.432], [7.021, 5.878, 11.606], [8.106, 4.732, 11.912], [7.524, 7.674, 7.094], [7.779, 2.079, 5.638], [0.487, 0.898, 7.465], [6.867, 8.916, 9.43], [9.512, 5.457, 12.298], [7.997, 10.326, 7.346], [5.934, 3.531, 6.62], [3.774, 6.914, 6.049], [8.156, 2.584, 9.502], [1.172, 3.369, 10.358], [2.169, 9.116, 11.803], [7.532, 3.424, 6.562], [4.299, 5.596, 12.022], [3.947, 5.738, 8.8], [5.308, 9.598, 5.689], [4.627, 8.132, 5.338], [0.841, 7.464, 6.441], [4.285, 0.281, 5.272], [6.808, 1.824, 10.063], [6.6, 10.175, 11.662], [0.004, 0.08, 11.917], [9.762, 1.415, 11.419], [4.343, 5.45, 5.585], [0.045, 6.1, 9.027], [5.535, 6.253, 11.176], [8.275, 3.858, 10.544], [1.599, 6.098, 12.27], [2.466, 3.878, 11.179], [2.817, 6.049, 9.911], [8.352, 1.534, 12.234], [1.712, 0.873, 5.207], [0.089, 6.608, 11.918], [7.455, 4.029, 13.261], [3.739, 3.165, 21.915], [3.452, 10.048, 16.019], [7.639, 0.009, 15.887], [8.939, 8.411, 23.869], [9.259, 6.681, 16.411], [10.236, 3.16, 23.498], [2.325, 8.412, 22.397], [4.988, 3.16, 23.499], [6.46, 10.16, 22.107], [5.176, 7.347, 16.025], [5.417, 8.393, 19.724], [8.988, 6.659, 21.912], [9.312, 10.433, 19.87], [8.939, 1.413, 23.869], [10.236, 6.66, 23.497], [10.237, 10.159, 23.498], [7.573, 1.41, 22.394], [1.27, 3.182, 19.682], [3.234, 9.656, 18.114], [4.468, 2.956, 19.854], [0.384, 3.265, 17.822], [8.988, 10.159, 21.912], [3.69, 8.413, 23.873], [6.426, 5.097, 18.333], [8.478, 5.276, 17.869], [3.69, 4.917, 23.873], [2.324, 4.913, 22.398], [3.612, 6.456, 19.645], [4.99, 4.992, 19.857], [0.88, 4.91, 23.92], [3.69, 1.414, 23.872], [8.94, 4.912, 23.87], [1.211, 6.662, 22.108], [8.304, 2.215, 17.626], [8.99, 3.161, 21.911], [6.133, 8.41, 23.917], [7.771, 1.33, 20.328], [6.461, 3.16, 22.109], [2.437, 4.803, 20.302], [4.987, 10.16, 23.498], [1.457, 8.479, 18.414], [5.535, 9.438, 16.312], [6.132, 1.41, 23.92], [4.882, 6.369, 17.704], [1.211, 3.161, 22.11], [1.211, 10.162, 22.109], [7.574, 4.91, 22.394], [7.781, 8.822, 20.194], [2.323, 1.412, 22.398], [9.175, 6.219, 19.65], [7.179, 6.957, 19.047], [7.573, 8.411, 22.394], [4.14, 9.958, 19.855], [3.522, 1.474, 16.648], [10.329, 8.045, 15.474], [3.739, 10.162, 21.914], [4.987, 6.66, 23.498], [6.46, 6.66, 22.107], [3.74, 6.663, 21.913], [7.688, 4.854, 20.288], [2.177, 3.319, 16.05], [0.882, 8.411, 23.921], [3.495, 8.07, 15.562], [10.222, 1.779, 19.826], [8.46, 3.044, 19.628], [3.108, 3.205, 18.258], [2.52, 1.678, 20.298], [0.882, 1.41, 23.922], [10.181, 4.531, 19.914], [6.132, 4.909, 23.92], [2.721, 8.337, 20.254], [5.103, 1.11, 19.791], [0.464, 3.452, 16.193], [2.999, 2.631, 16.992], [5.688, 1.956, 12.504], [7.39, 8.076, 16.299], [0.73, 9.034, 15.368], [1.088, 9.682, 14.198], [8.885, 1.039, 16.644], [3.42, 2.812, 13.72], [0.269, 9.17, 19.828], [1.399, 9.498, 16.484], [6.919, 9.367, 16.18], [8.15, 6.002, 14.845], [6.834, 5.014, 14.657], [10.09, 7.295, 18.172], [5.582, 6.175, 14.435], [10.425, 5.01, 15.827], [3.966, 0.216, 14.169], [6.475, 4.457, 16.22], [10.044, 1.967, 15.629], [6.755, 8.097, 19.619], [2.229, 6.704, 18.294], [6.358, 3.186, 18.891], [9.504, 10.442, 17.748], [4.026, 1.525, 13.041]]}, "structure_after_r2SCAN": {"cell_angstrom": [10.5, 10.5, 29.0], "elements": "O Si O Si O O O O O O Si O Si O O O O Si O Si O O O Si O O Si O O O O Si Si Si O O Si O Si O O O O O O O Si Si Si O Si O Si Si O Si O O O O Si O Si Si O O O O O O Si O O Hf O O Hf Hf Hf Hf O Hf O O Hf O Hf Hf Hf Hf O Hf O O O Hf O O Hf Hf O O O O O O O O O O O Hf Hf O O O O O Hf O Hf Hf O Hf Hf O O O Hf O O O O O O O Hf O O O O O O O V B O O B O V O O O B O V O O O O O O B O O O V", "tags": "011100111010010010100100011001100000111000110001110100000111101111111011211212222112122221111221122112222122121211212221211211122221121111121211111111111111111111111111", "positions_angstrom": [[3.092, 1.121, 7.444], [0.97, 9.434, 12.662], [5.332, 5.843, 9.646], [5.882, 9.055, 10.655], [2.183, 6.984, 5.653], [3.866, 6.94, 7.694], [1.594, 2.276, 9.334], [10.505, 7.121, 10.312], [3.314, 0.844, 11.555], [9.058, 6.115, 8.362], [3.0, 9.994, 10.682], [5.565, 9.463, 7.286], [1.804, 0.98, 8.41], [0.504, 4.646, 9.516], [3.583, 2.873, 5.63], [0.832, 9.074, 6.292], [9.416, 1.434, 9.823], [8.568, 6.41, 6.852], [2.054, 10.232, 9.404], [7.041, 9.083, 7.848], [3.903, 4.361, 7.927], [10.497, 8.144, 12.701], [1.005, 6.893, 7.965], [4.42, 4.039, 6.413], [9.868, 6.897, 5.963], [5.896, 7.707, 11.53], [6.844, 1.3, 11.516], [9.535, 0.22, 5.284], [8.294, 2.97, 7.913], [0.205, 2.787, 11.548], [4.374, 9.327, 10.163], [8.001, 0.454, 5.816], [0.483, 0.132, 6.018], [3.167, 1.306, 5.839], [6.786, 10.088, 5.078], [8.024, 4.979, 6.229], [2.768, 5.462, 11.416], [6.819, 5.336, 11.701], [8.223, 4.636, 11.857], [7.524, 7.674, 7.094], [7.779, 2.079, 5.638], [0.487, 0.898, 7.465], [6.928, 8.897, 9.43], [9.38, 5.728, 12.119], [7.997, 10.326, 7.346], [5.934, 3.531, 6.62], [3.774, 6.914, 6.049], [8.252, 2.536, 9.465], [1.172, 3.41, 10.373], [2.207, 8.998, 11.675], [7.532, 3.424, 6.562], [4.227, 5.724, 12.058], [3.947, 5.738, 8.8], [5.308, 9.598, 5.689], [4.627, 8.132, 5.338], [0.841, 7.464, 6.441], [4.285, 0.281, 5.272], [6.861, 1.833, 9.962], [6.403, 10.253, 11.579], [0.184, 0.182, 11.991], [9.82, 1.412, 11.42], [4.343, 5.45, 5.585], [0.044, 6.143, 9.036], [5.56, 6.154, 11.239], [8.444, 3.793, 10.499], [1.527, 6.084, 12.231], [2.499, 3.891, 11.165], [2.803, 6.062, 9.893], [8.349, 1.386, 12.15], [1.712, 0.873, 5.207], [0.087, 6.758, 11.878], [8.123, 3.83, 13.277], [5.487, 3.166, 21.693], [4.974, 10.081, 15.897], [9.402, 0.007, 15.701], [10.688, 8.413, 23.647], [11.105, 6.267, 16.12], [11.985, 3.162, 23.276], [4.073, 8.414, 22.175], [6.737, 3.162, 23.277], [8.208, 10.162, 21.885], [6.889, 7.496, 15.998], [7.122, 8.528, 19.404], [10.737, 6.661, 21.69], [11.052, 10.399, 19.665], [10.687, 1.415, 23.647], [11.984, 6.661, 23.275], [11.986, 10.161, 23.276], [9.322, 1.412, 22.172], [3.053, 3.143, 19.379], [4.65, 9.781, 17.905], [6.307, 2.93, 19.705], [2.382, 3.091, 17.447], [10.737, 10.161, 21.69], [5.439, 8.415, 23.651], [8.112, 5.124, 18.232], [10.156, 5.187, 17.667], [5.438, 4.919, 23.651], [4.072, 4.915, 22.176], [5.3, 6.457, 19.424], [6.721, 5.006, 19.733], [2.629, 4.912, 23.698], [5.438, 1.415, 23.65], [10.688, 4.914, 23.648], [2.96, 6.664, 21.886], [10.137, 2.162, 17.44], [10.738, 3.162, 21.689], [7.881, 8.411, 23.695], [9.571, 1.317, 20.115], [8.21, 3.162, 21.887], [4.153, 4.796, 20.062], [6.736, 10.161, 23.276], [3.007, 8.434, 18.148], [7.204, 9.599, 16.163], [7.88, 1.412, 23.698], [6.558, 6.442, 17.634], [2.959, 3.162, 21.888], [2.959, 10.164, 21.887], [9.323, 4.912, 22.172], [9.472, 8.902, 19.956], [4.072, 1.414, 22.176], [10.922, 6.229, 19.418], [8.903, 6.986, 18.879], [9.322, 8.413, 22.172], [5.744, 10.032, 19.61], [5.534, 1.418, 16.479], [12.125, 7.61, 15.155], [5.487, 10.164, 21.692], [6.736, 6.662, 23.276], [8.208, 6.662, 21.885], [5.488, 6.665, 21.691], [9.472, 4.873, 20.084], [4.24, 3.268, 15.837], [2.63, 8.413, 23.699], [5.234, 8.191, 15.34], [12.017, 1.75, 19.577], [10.241, 3.043, 19.397], [5.035, 3.144, 18.076], [4.291, 1.614, 20.068], [2.63, 1.412, 23.7], [11.948, 4.493, 19.554], [7.88, 4.911, 23.698], [4.442, 8.338, 20.035], [6.886, 1.067, 19.679], [2.49, 3.233, 15.788], [4.998, 2.585, 16.807], [5.743, 2.155, 12.347], [8.984, 8.104, 16.048], [2.062, 8.923, 15.102], [1.583, 9.818, 14.103], [10.694, 0.953, 16.469], [3.305, 2.611, 13.736], [1.823, 8.878, 19.677], [2.916, 9.379, 16.095], [8.586, 9.419, 15.99], [9.706, 5.562, 14.826], [8.173, 4.884, 14.717], [11.78, 7.161, 17.825], [7.15, 6.217, 14.482], [12.332, 4.758, 15.491], [4.608, 0.28, 14.093], [7.812, 4.305, 16.249], [11.892, 1.773, 15.484], [8.456, 8.169, 19.383], [3.907, 6.738, 18.065], [8.151, 3.186, 18.772], [11.338, 10.341, 17.573], [4.18, 1.506, 12.957]]}, "run_times": ["melt and quench of 2 cells with the learned potential PET-MAD, 64 runs (168 atoms): 3,073 to 8,856 s each on 4 vCPUs (AMD EPYC, Intel Xeon).", "r²SCAN relaxation, 128 runs (168 atoms): 133 to 904 s each on 16 vCPUs (AMD EPYC, Intel Xeon).", "HSE06 single point, 4 runs (168 atoms): 426 to 1,150 s each on 16 vCPUs (AMD EPYC, Intel Xeon)."]}